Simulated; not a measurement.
{"material": "amorphous B₅₈Si₂₄Y₁₈ oxynitride with 43% N", "nominal_atomic_percent": {"B": 24.86, "N": 24.57, "O": 32.57, "Si": 10.29, "Y": 7.71}, "how_its_cells_were_made": "The learned potential PET-MAD-S 1.6 cooled 6 melts of about 99 atoms (starting temperature 3700 to 4200 K) at 100 to 120 K/ps, with its pressure corrected to DFT's, to 45% of their starting temperature, and then to 300 K in a few ps. VASP, in r²SCAN+rVV10 without spin, then relaxed each glass's atoms and volume at 0 K. Springs kept the hot anions from pairing. So fast a quench leaves more disorder than a real glass has, and the composition may really crystallise or unmix.", "caution": "Some of these results are doubtful; see the notes after them.", "cell": "Number 1 of 6. One cell's values scatter about the glass's.", "atoms_in_the_cell": {"B": 24, "N": 24, "O": 32, "Si": 10, "Y": 8}, "structure": {"method": "A learned potential's quench, last relaxed in r²SCAN+rVV10 by our DFT code.", "cubic_cell_side_angstrom": 10.44, "positions_angstrom": {"B": [[7.01, 5.05, 4.02], [8.24, 6.24, 0.76], [3.22, 9.63, 9.52], [1.06, 6.89, 2.35], [2.88, 2.03, 1.51], [2.1, 8.84, 1.08], [0.66, 1.33, 0.85], [6.67, 7.81, 7.07], [0.17, 9.75, 6.97], [2.99, 5.48, 2.62], [8.08, 3.06, 3.15], [2.07, 6.53, 4.5], [7.15, 4.04, 0.24], [9.06, 7.74, 6.42], [3.37, 9.31, 3.12], [7.89, 5.75, 7.04], [4.49, 1.22, 9.28], [1.09, 2.12, 3.14], [8.16, 3.13, 7.03], [7.63, 8.98, 3.07], [3.4, 2.44, 4.01], [7.3, 1.85, 9.09], [6.08, 0.31, 4.16], [2.28, 6.54, 8.87]], "N": [[8.91, 6.31, 6.23], [0.34, 1.21, 2.27], [3.22, 5.79, 4.01], [3.44, 9.33, 4.46], [1.94, 1.85, 0.45], [3.26, 9.01, 1.86], [1.75, 5.7, 1.88], [2.51, 2.12, 2.89], [3.98, 5.05, 1.64], [4.53, 3.36, 3.72], [10.21, 8.54, 6.3], [9.77, 0.13, 7.77], [5.36, 8.26, 6.71], [8.07, 4.31, 3.69], [7.38, 2.1, 7.64], [8.14, 1.82, 2.76], [0.88, 8.22, 1.65], [5.93, 5.69, 4.4], [3.32, 6.33, 7.86], [8.81, 9.52, 2.31], [7.1, 9.73, 4.22], [0.87, 6.85, 3.79], [6.92, 6.56, 7.77], [3.6, 1.93, 8.44]], "O": [[9.24, 6.9, 1.41], [5.75, 0.8, 5.44], [0.52, 2.92, 4.09], [3.4, 9.09, 8.24], [4.42, 4.39, 6.25], [7.77, 0.54, 9.61], [5.74, 1.76, 9.49], [7.37, 7.01, 0.03], [7.82, 8.48, 6.69], [2.58, 6.73, 10.16], [5.51, 0.65, 2.98], [1.35, 4.67, 6.2], [9.47, 8.99, 10.1], [6.15, 4.81, 9.74], [1.4, 10.33, 6.44], [8.17, 4.89, 0.75], [9.76, 0.38, 4.56], [10.16, 1.0, 10.39], [7.69, 2.86, 10.07], [6.33, 3.54, 1.47], [1.05, 6.39, 8.28], [6.99, 7.84, 2.77], [2.12, 7.12, 5.75], [2.09, 9.3, 10.2], [5.11, 7.44, 9.37], [9.2, 2.98, 6.18], [4.21, 2.34, 1.19], [2.67, 4.15, 9.83], [4.23, 0.03, 9.95], [7.58, 4.4, 7.2], [1.0, 2.72, 8.37], [3.01, 1.99, 5.25]], "Si": [[2.24, 2.6, 9.32], [9.35, 0.03, 9.38], [4.32, 7.71, 7.94], [4.52, 4.76, 4.72], [1.9, 5.99, 6.91], [4.81, 3.63, 2.03], [9.67, 8.47, 1.19], [2.72, 5.32, 0.5], [6.37, 6.42, 9.38], [9.34, 0.62, 2.99]], "Y": [[0.96, 9.07, 4.54], [10.08, 4.9, 4.79], [5.42, 3.55, 7.91], [6.5, 1.18, 1.18], [5.46, 7.96, 4.3], [8.03, 0.3, 6.13], [3.79, 0.18, 6.28], [0.85, 2.16, 6.35]]}}, "density": {"method": "The volume that VASP's r²SCAN+rVV10 gave after the learned potential's quench.", "known_error": "It was 4% from the measured density (root mean square) in 45 oxide glasses and dense films.", "g_per_cm3": 3.06}, "thermal_conductivity": {"method": "Calculated by the harmonic theory of Allen and Feldman, in r²SCAN+rVV10 without spin, by our plane-wave PAW DFT code. That relaxed the cell's atoms again at its volume, to 0.003 eV/Å, and found its force constants by perturbation theory, at 500 eV and Γ. They were interpolated to 4×4×4 wavevectors, with the long-ranged forces of the Born charges. A mode's diffusivity sums its couplings to the others by the heat flux, and we gave that sum's delta function a Gaussian's standard deviation of 1.8 meV, which is four spacings of the lower half of the modes. The modes have Bose–Einstein statistics, and the structure is frozen at every temperature. Anharmonicity, the long free paths of sound waves, any electrons' heat and a film's interfaces are left out.", "known_error": "It usually reads low, and it failed its check on films. For about 55 bulk oxide glasses at room temperature, it gave a median 0.8 of the measured value, and 0.65 to 1.1 for eight in ten. About a quarter of those were measured as diffusivities, which we multiplied by our own heat capacities. For 19 oxide and nitride films the median was 0.8 too, but that range was 0.5 to 1.6, and it predicted the changes between one laboratory's films no better than assuming none. In–Zn and In–Ga–Zn oxides read 0.45 to 0.75, and no oxide of Hf or Zr could be checked. Other temperatures are nearly unchecked, and the cold values can be much lower still, as Si₃N₄'s was at 100 K.", "at_300_k_w_per_m_k": 0.775, "along_x_y_and_z_at_300_k_w_per_m_k": [0.766, 0.785, 0.775], "by_temperature_w_per_m_k": {"100 K": 0.384, "150 K": 0.532, "200 K": 0.638, "250 K": 0.716, "300 K": 0.775, "400 K": 0.86, "500 K": 0.916, "600 K": 0.955}}, "dielectric_response": {"method": "Perturbation theory in r²SCAN+rVV10 by our DFT code, on a shifted 2×2×2 mesh, with the ions' part from the harmonic modes at Γ. One soft mode can dominate that part in a cell.", "known_error": "These weren't themselves checked against measurements. In 356 oxide cells both constants were a median 2% above those of a method in VASP, whose static constant erred by about 25% against measured oxides. That one was 1.6 to 1.8 times too high for five of nine films with much La or Zr, and only 0.4 to 0.6 of the four highest measured constants, those of Nb₂O₅, SrTa₂O₆, LaLuO₃ and a bismuth borate.", "electronic_dielectric_constant": 3.3, "static_dielectric_constant": 8.59, "mean_born_charges_e": {"B": 2.1, "N": -2.17, "O": -1.9, "Si": 3.3, "Y": 3.68}}, "notes_on_the_results": {"caution": ["In this cell, as last relaxed in r²SCAN+rVV10 by our DFT code, boron has only two neighbours within 2 Å at 3 of 24 sites. The learned potential's fast quench often leaves such atoms, which a real glass needn't have. In r²SCAN+rVV10, cells with them typically have a harmonic mode at 1,800 to 2,100 cm⁻¹, which cells without them lack."]}, "run_times": ["r²SCAN+rVV10 relaxation, perturbation theory with a field and Allen–Feldman sums in our DFT code (98 atoms): 346 s on 16 vCPUs (AMD EPYC)."]}